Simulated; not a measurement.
{"formula": "Ba3U2VS9", "space_group": "P-3m1", "property": "magnetic ground state among collinear orders", "method": {"name": "r²SCAN+rVV10", "program": "dft", "known_error": "On compounds of Ce, Yb and the actinides in our tests, it told rightly whether a magnet has a net moment or is an antiferromagnet in 29 of 41, and gave moments to 30 of 43 that have no magnetic order. Its competing phases and elements may have used any of our builds. Put on one zero, their energies agreed within 0.13 meV per atom in nine of ten, but about one magnetic run in fifty ended in another state."}, "notes": ["The moments are spins alone, and a site's is that within a sphere whose radius is about 0.4 of its atom's shortest bond.", "A label such as S2 counts that element's sites, in the structure's order.", "The values with spin–orbit coupling rest on a further run, with no atom moved and the spins started along c. All the others leave it out. A small change in an actinide's spin doesn't show that the coupling matters little.", "A partly filled 5f shell has several states in r²SCAN, and a calculation can end in one that is up to 0.1 eV per atom above the lowest, with another gap and another ranking of the magnetic orders.", "The moments on uranium are the spins alone, without the orbital moment, which opposes the spin and is usually as large or larger. The real moments on uranium, and their order, may be quite different, or they may vanish.", "r²SCAN puts the filled 5f levels of uranium too high and the empty ones too low, so the real gap may be much wider than r²SCAN's."], "caution": "Some of these results are doubtful; see the notes after them.", "values": {"magnetic_order": "antiferromagnetic", "kind_of_order_is_decided_in_this_method": true, "net_moment_μB_per_formula_unit": 0.0, "site_moments_μB": {"U": [1.28, -1.28], "V": [1.95, -1.95], "S2": [0.05, -0.05]}, "with_spin_orbit": {"sizes_of_spin_moments_μB": {"U": 1.17, "V": 1.96}}, "without_it_on_the_same_k_points": {"sizes_of_spin_moments_μB": {"U": 1.28, "V": 1.95}}, "list_of_orders": [{"order": "the ground state's order (spins opposed in none of the U–V pairs at 4.94 Å and all of the U–U pairs at 5.23 Å)", "energy_meV_per_magnetic_atom": -208}, {"order": "spins opposed in 1/3 of the U–V pairs at 4.94 Å and 2/3 of the U–U pairs at 5.23 Å", "energy_meV_per_magnetic_atom": -193}, {"order": "spins opposed in half of the U–V pairs at 4.94 Å and all of the U–U pairs at 5.23 Å", "energy_meV_per_magnetic_atom": -191}, {"order": "spins opposed in all of the U–V pairs at 4.94 Å and all of the U–U pairs at 5.23 Å (1.0 μB on U)", "energy_meV_per_magnetic_atom": -168}, {"order": "U opposed to V (spins opposed in all of the U–V pairs at 4.94 Å and none of the U–U pairs at 5.23 Å) (0.9 μB on U)", "energy_meV_per_magnetic_atom": -159}, {"order": "parallel spins", "energy_meV_per_magnetic_atom": 0}]}, "structure": {"cell": {"a": 7.104, "c": 8.753}, "sites": [["Ba", "1a", 0, 0, 0], ["Ba", "2d", "1/3", "2/3", 0.337], ["U", "2d", "1/3", "2/3", 0.8147], ["V", "1b", 0, 0, 0.5], ["S", "3e", 0.5, 0, 0], ["S", "6i", 0.1598, 0.8402, 0.6607]], "relaxed_in": "r²SCAN+rVV10", "starting_structure": "a calculated one from the Alexandria database"}, "ground_state": {"method": "r²SCAN+rVV10", "program": "dft", "energy_above_hull_meV_per_atom": 15}, "notes_on_the_results": {"notes": ["By their coarse meshes of k-points, the list's energies can be several meV off.", "Spins are parallel out to 4.94 Å, and opposed in all of the U–U pairs at 5.23 Å and in none at 6.87 Å. The spins form (001) layers 2.8 to 3.2 Å apart, three up and three down. The pairs that S bridges at over 140° are U–S–V at 4.94 Å (177°), all parallel; and U–S–U at 5.23 Å (180°), all opposed.", "This is the lowest state found from ten collinear starts. The list's distances and energies, per U or V atom, are from rougher runs with fewer k-points, on the structure relaxed from parallel spins. With the two compared states relaxed and with the full k-points, this state lies 7.3 meV per U or V atom below parallel spins. The list leaves out further states, from −189 up. In the list, the state at 0 is a metal.", "The list's differences are far larger than the final runs', so its states probably have other fillings of the orbitals, and those differences aren't couplings of the spins."]}}